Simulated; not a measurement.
{"formula": "ZnSnP2", "space_group": "I-42d", "property": "point defect", "of": {"defect": "P on Zn's site"}, "method": {"name": "r²SCAN supercell at one k-point, searched from several starting structures in PBEsol, corrected for its size, and set against HSE06's band edges", "program": "VASP 6.6.1, with our DFT code for the band edges and the permittivity, and pydefect 0.10.1 for the correction", "known_error": "This sort of defect wasn't checked systematically, but donors' levels deeper than 0.1 eV were 0.4 eV from measured ones on average, and anion vacancies' 0.6 eV; formation energies were 0.5 eV off for Schottky and Frenkel pairs, nearly all in halides, and a like calculation of neutral oxygen vacancies was 0.8 eV off."}, "notes": ["Charges from +3 to −1 were calculated, in a supercell of 48 atoms whose images lie 10.6 Å apart. There, at one mean-value k-point, away from Γ, VASP relaxed 13 defect structures with PBEsol, and then, with r²SCAN, the best at each charge that the defect held. A relaxation stops, often at its first step in the second functional, once it is predicted to gain under 4 meV more in the first or 8 meV in the second, and that gain is counted. One that runs out of steps may have up to 50 meV left. The size correction (after Kumagai and Oba) uses a static permittivity of 12.7 to 13.0 by axis.", "The remaining notes are on the crystal's structure and ground state.", "The gap in r²SCAN is typically 20 to 30% too narrow, by our tests."], "caution": "Some of these results are doubtful; see the notes after them.", "structure": {"cell": {"a": 5.65, "c": 11.325}, "sites": [["Zn", "4a", 0, 0, 0], ["Sn", "4b", 0, 0, 0.5], ["P", "8d", 0.2283, 0.25, 0.125]], "relaxed_in": "r²SCAN", "starting_structure": "a calculated one from the Materials Project"}, "values": {"host_band_gap_eV": 1.67, "stable_charges": [3, 2, 1, 0, -1], "transition_levels": [{"charges": "+3/+2", "above_valence_band_eV": 0.23, "below_conduction_band_eV": 1.44}, {"charges": "+2/+1", "above_valence_band_eV": 0.55, "below_conduction_band_eV": 1.12}, {"charges": "+1/0", "above_valence_band_eV": 1.0, "below_conduction_band_eV": 0.68}, {"charges": "0/-1", "above_valence_band_eV": 1.33, "below_conduction_band_eV": 0.34}], "formation_energy_with_fermi_level_at_valence_band_top_eV": {"+3": 0.55, "+2": 0.78, "+1": 1.32, "0": 2.32, "-1": 3.66}, "formation_energy_with_fermi_level_in_mid_gap_eV": 2.16, "growth_for_these_energies": {"favours_the_defect": "most", "chemical_potentials_from_elements_at_0_K_eV": {"P": -0.03, "Zn": -0.96}, "in_equilibrium_with": ["solid SnP from our own calculations", "solid ZnSnP₁₄ from the Materials Project"]}, "opposite_growth": {"chemical_potentials_from_elements_at_0_K_eV": {"P": -0.48, "Zn": -0.14}, "in_equilibrium_with": ["elemental Sn", "solid Zn₃P₂ from the Materials Project"], "adds_to_formation_energy_eV": 1.27}, "unpaired_electrons": {"+3": 0, "+2": 1, "+1": 0, "0": 1, "-1": 0}, "capture_of_a_carrier": {"charge_before": 0, "captures": "hole", "zero_phonon_line_eV": 1.0, "relaxation_energy_eV": 0.24, "mean_phonon_energy_meV": 24, "huang_rhys_factor": null, "classical_barrier_to_nonradiative_capture_eV": 0.59, "emission_peak_if_radiative_eV": 0.76, "emission_width_at_300_K_eV": 0.27}}, "ground_state": {"method": "r²SCAN", "program": "our DFT code", "energy_above_hull_meV_per_atom": 0, "magnetic_order": "none"}, "notes_on_the_results": {"notes": ["Aligned by the mean electrostatic potential, HSE06's valence-band top lies 0.28 eV below r²SCAN's, and its conduction-band bottom 0.14 eV above r²SCAN's, whose gap is 1.25 eV with the supercell's settings. These values leave out spin–orbit coupling, which narrows the ground state's gap by 0.02 eV. Unless it is said below, a deep level stays put while those edges move, so its depth changes by that edge's shift.", "At a charge of +3, it has 4 P at 2.26 Å, where Zn had 4 P at 2.38 Å. At a charge of +2, with one unpaired electron and 58% of the atoms' spin on three P, it has 4 P at 2.29 to 2.36 Å, where Zn had 4 P at 2.38 Å. At a charge of +1, it has 4 P at 2.31 to 2.40 Å, where Zn had 4 P at 2.38 Å. At a charge of 0, with one unpaired electron and 61% of the atoms' spin on two P and two Sn, it has 3 P at 2.19 to 2.30 Å, where Zn had 4 P at 2.38 Å (of which 1 P is now 3.51 Å away), and lies 1.3 Å off the site. At a charge of −1, it has 3 P at 2.15 to 2.33 Å, where Zn had 4 P at 2.38 Å (of which 1 P is now 3.52 Å away), and lies 1.3 Å off the site.", "At a charge of 0 the defect can capture a hole from the valence-band top, which frees 1.00 eV. The atoms then move, by 8.0 amu^½ Å in mass-weighted distance, and give 0.24 eV to phonons, so the emission peaks at 0.76 eV. By the forces that set off that motion, the phonons' mean energy is 24 meV, and so the Huang–Rhys factor is 10. That makes the band 0.18 eV wide at half its height in the cold, and 0.27 eV at 300 K. The two states' parabolas cross 0.59 eV up, which is the classical barrier to capture without light. Any error in HSE06's gap passes into these energies. Stiff modes rule the phonons' mean energy, and far softer ones the atoms' motion, so that Huang–Rhys factor can't be trusted. In our tests in GaN, this method's emission peaks were 0.15 to 0.9 eV too low.", "That near the valence-band top, and at so high a charge, (+3/+2) may not lie in the gap at all, given the error of the correction for the cell's size.", "The size correction reaches 1.6 eV, so the energy at a charge of +3 is less sure. The level (+3/+2) lies inside r²SCAN's own valence band, and would leave the gap if it moved with that edge to HSE06's. Only the nearest neighbours are listed, so longer bonds may be left out."]}, "run_times": {"this_property": ["Our DFT code, r²SCAN single point (8 atoms, 75 k-points): 4 s on 4 vCPUs (AMD EPYC 9R45).", "Our DFT code, HSE06 single point with band energies (8 atoms, 75 k-points, bands at 2 k-points): 29 s on 16 vCPUs (AMD EPYC).", "Our DFT code, r²SCAN single point with band energies (8 atoms, 5×5×5 k-mesh, bands at 4 k-points): 10 s on 4 vCPUs (AMD EPYC).", "Our DFT code, r²SCAN DFPT Γ-point phonons, permittivity and Born charges with their ground state (8 atoms, 147 k-points, 8×8×8 k-mesh for the density and further k-points of its own for the field's response): 30 s on 16 vCPUs (AMD EPYC).", "pydefect, finite-size charge corrections, 16 runs: 2 to 3 s each on 4 vCPUs (AMD EPYC), summing to 42 s.", "Its runs, timed or not, include those on the perfect crystal, and any on an element, but not those behind its hull of competing phases."]}}